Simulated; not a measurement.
{"formula": "CaGdCuSe2S", "space_group": "Cmcm", "property": "orbital make-up of the electronic states", "method": {"name": "r²SCAN, with Löwdin's projections of the states", "program": "our DFT code", "known_error": "In our tests on 61 crystals, our DFT code and VASP agreed within 0.05 eV on a centre and 1 point on a share nine times in ten, but another choice of orbitals often changes a share by 10 to 60% of itself, and typically moves a centre by 0.1 eV, or by 0.3 for an early metal's d and 0.7 for a metal's p."}, "notes": ["Our DFT code projects the states on free atoms' orbitals, made orthogonal by Löwdin's method, and our own script averages over energy, so counts and shares are approximate.", "A shell's centre is the mean energy of the middle 80% of its filled states, over all its element's atoms, and its marks are the means around their 10% and 90% points. Its count includes its share of the bonds, so a formally empty shell has one too.", "r²SCAN puts Gd's filled 4f states about 3 eV too high, and its empty ones too low.", "Energies are from the valence-band top, and states are counted down to −12 eV, or −17 for Gd 5d, Se 4p and S 3p. A shell may have gaps between its marks, so its centre is a mean and needn't be a level. Weight in a distant band can pull a mark far out, and the centre too.", "The shares of the highest filled and the lowest empty state are means over any states that are degenerate with them. Those within 0.3 eV can differ, since a flatter band nearby can outweigh that state.", "The rest of the states lies in shells that aren't named, such as most elements' outer s, or in no orbital, as between the atoms. Most metals' empty p shells aren't projected on, so their neighbours' counts and shares take in part of that weight.", "The empty d shell of Ca is projected on for the shares, and not for the counts.", "The d shells of Ca and Gd are wide enough to take in part of the neighbours' states, so their weight in the filled states can be too high.", "These states are calculated without spin–orbit coupling, which would split Gd 4f and Se 4p.", "The remaining notes are on the crystal's structure and ground state.", "The gap in r²SCAN is typically 20 to 30% too narrow, by our tests.", "r²SCAN can choose the wrong magnetic order, or give one to a crystal that really has none."], "caution": "The crystal's structure or ground state is in some doubt; see the notes after the results.", "structure": {"cell": {"a": 3.972, "b": 12.999, "c": 10.421}, "sites": [["Ca", "4c", 0, 0.2578, 0.25], ["Gd", "4a", 0, 0, 0], ["Cu", "4c", 0, 0.5211, 0.25], ["Se", "8f", 0, 0.3537, 0.5746], ["S", "4c", 0, 0.9199, 0.25]], "relaxed_in": "r²SCAN", "starting_structure": "a calculated one from the Open Quantum Materials Database"}, "values": {"filled_shells": {"Gd 5d": {"electrons_per_atom": 2.0, "centre_eV": null, "lower_mark_eV": null, "upper_mark_eV": -1.0}, "Gd 4f": {"electrons_per_atom": 7.1, "centre_eV": -4.88, "lower_mark_eV": -5.0, "upper_mark_eV": -4.7}, "Cu 3d": {"electrons_per_atom": 9.7, "centre_eV": -1.98, "lower_mark_eV": -3.5, "upper_mark_eV": -0.7}, "Se 4p": {"electrons_per_atom": 4.9, "centre_eV": -2.58, "lower_mark_eV": -4.2, "upper_mark_eV": -0.8}, "S 3p": {"electrons_per_atom": 5.0, "centre_eV": -3.45, "lower_mark_eV": -5.0, "upper_mark_eV": -0.9}}, "shares_within_0.3_eV_of_the_valence_band_top_percent": {"Se 4p": 39, "Cu 3d": 34, "S 3p": 18, "Gd 5d": 3, "Gd 4f": 2, "Ca 3d": 1, "the rest": 3}, "shares_within_0.3_eV_of_the_conduction_band_bottom_percent": {"Gd 5d": 61, "Ca 3d": 17, "Se 4p": 7, "Cu 3d": 4, "Gd 4f": 3, "S 3p": 2, "the rest": 6}, "shares_of_the_highest_filled_state_percent": {"Se 4p": 49, "Cu 3d": 27, "S 3p": 16, "Gd 4f": 3, "Ca 3d": 1, "the rest": 3}, "shares_of_the_lowest_empty_state_percent": {"Gd 5d": 61, "Ca 3d": 18, "Cu 3d": 6, "Se 4p": 5, "S 3p": 3, "the rest": 6}}, "ground_state": {"method": "r²SCAN", "program": "our DFT code", "energy_above_hull_meV_per_atom": 8, "magnetic_order": "antiferromagnetic", "kind_of_order_is_decided_in_this_method": false}, "notes_on_the_results": {"notes": ["Part of Gd 5d lies far down, among the s bands, which pull its lower mark down to −12.0 eV, and can pull its centre too, which comes out at −3.79 eV, so neither is given as a value.", "The remaining notes are on the crystal's structure and ground state.", "The magnetic order is undecided, since the lowest states are too close to rank with confidence.", "The gap depends on the order: in r²SCAN and on the same k-points, another state, with a net moment of 7.0 μB per formula unit, has a gap that is 0.23 eV narrower."]}, "run_times": {"this_property": ["Our DFT code, r²SCAN single point with density of states, 2 runs (12 atoms, 147 k-points, 1,350-point k-mesh for the density of states, spin-polarised): 3.8 to 3.9 min each on 16 vCPUs (Intel Xeon).", "Of these, the runs added for the analysis of the shells (methods run: r²SCAN) used 60 vCPU-minutes.", "Of these, the runs added for the analysis of the band edges (methods run: r²SCAN) used 62 vCPU-minutes.", "A calculation may also rest on runs that weren't added for it."]}}